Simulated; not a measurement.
{"material": "amorphous SiO₂", "defect": "Si in place of O", "method": "These results are calculated by density functional theory, in the hybrid HSE06 unless a key names another functional. The film is modelled by 6 periodic cells, with no surface, which were chosen from 12 for a low energy, a wide gap and few dangling bonds. First the learned potential PET-MAD-S 1.6 quenched them from the melt at about 80 K/ps, with springs to keep hot anions from pairing. r²SCAN then aged each by keeping whichever of over 100 local disturbances lowered it, and r²SCAN+rVV10 relaxed it to zero stress. Plain r²SCAN then relaxed its atoms once more. Each site is a random O atom of a cell. The film only relaxes about the defect, and isn't melted or annealed with it, so an impurity that was there during growth may be bonded otherwise. Our plane-wave PAW DFT code relaxed each charge at fixed volume and spin, first in r²SCAN (500 eV) from distorted starts and from the neighbouring charges' structures, and then in HSE06 (450 eV) from the best of those, at the k-point (¼, ¼, ¼), with Γ too for the band edges. Spin–orbit coupling and zero-point motion are left out. Charged cells have Kumagai and Oba's correction, and vertical levels that of Gake et al., both in our own code, with the film's dielectric constants from perturbation theory in r²SCAN, at Γ in one to three of its cells.", "known_error": "In our tests, mostly on vacancies, H and main-group guests in oxides and nitrides, a site's thermodynamic level in HSE06 moved by 0.05 eV in VASP at the same structures (root mean square), by 0.2 in a cell four times as large, and by 0.2 with 60% more starts, which moved a mean of six sites by 0.1. Most hardly moved, and a few by 1 eV or more. Those starts moved HSE06's vertical levels by 0.4 eV, and formation energies in both HSE06 and r²SCAN by 0.2, apart from two sites in Si₃N₄. Where we compared them, HSE06's gaps of such cells lay from about 1.5 eV under measured ones (SiO₂ and AlN) to about 1 over (Nb₂O₅), so whether a level near an edge is in a real film's gap isn't settled.", "check_against_measurements": "In HSE06, eleven vertical levels in amorphous oxides were 0.9 eV from measured absorption, photoemission and detrapping energies (root mean square), which misses our bar of 0.6, though an absorption also has the attraction that these leave out. The error in a change was 1.2 eV, against 2.1 for predicting none. HSE06's thermodynamic levels in two silicate glasses failed against redox potentials in melts: under 80% of pairs were in order, and changes were worse than predicting none. A melt compensates each charge and these cells don't, and the errors follow the defect's charge, by about 1 eV for each unit.", "warnings": ["Some of these results are doubtful; see the notes after them."], "definitions": "A level is the Fermi level at which two relaxed charges are equal in energy, whatever barrier lies between them. A vertical level keeps the atoms of its first charge, and has no attraction between electron and hole. Each method's edges are its own highest filled and lowest empty levels of the same cell with nothing added. They can be tail states, and they and the film's own traps can lie on the miscoordinated atoms that a fast quench leaves. U is the level at which a charge gains an electron less that at which it loses one. It is given only at sites where every carrier is on or beside the defect, so its mean needn't be the difference of the mean levels. A carrier counts as spread if under about half of it lies in a sphere of 15 atoms' volume. So small a cell can't hold a shallow, hydrogen-like state. A state with no unpaired electron is spin-restricted. Each method has its own state of each charge, which is the lowest that it found, except that one with a spread carrier has to be 0.7 eV lower to count, and one with a carrier trapped elsewhere 0.5 eV. Charges that weren't tried can be lower, as the film itself can trap further carriers. A bond is any contact within 0.45 Å of the covalent radii's sum that no third atom bridges at over 80°. Formation energies have the Fermi level at the method's own valence edge, and exchange atoms with Si and O₂ molecules. They leave out what the glass itself gained, where undoing the defect shows a gain. An atom's spin or share is that in its Voronoi cell.", "charges_tried": ["+2", "+1", "0", "−1", "−2"], "site": "6 of 6", "place_angstrom": [6.59, 4.36, 3.34], "bonds_of_the_O_that_was_there_in_r2scan": "Si at 1.60, Si at 1.62 Å", "the_host_cells_atoms_by_number_of_bonds_in_r2scan": {"O": {"2": 72}, "Si": {"4": 36}}, "structure_before_relaxing_made_from_the_r2scan_host": {"lattice_angstrom": [[11.895, -0.315, -0.535], [-0.315, 11.763, -0.245], [-0.535, -0.245, 11.568]], "positions_angstrom": {"O1": [7.01, 2.31, 7.44], "O2": [3.79, 7.68, 5.48], "O3": [6.27, 6.72, 5.61], "O4": [5.13, 6.77, 0.76], "O5": [3.93, 9.84, 2.13], "O6": [6.2, 2.15, 0.77], "O7": [4.77, 0.91, 2.58], "O8": [8.99, 0.63, 6.83], "O9": [10.83, 5.07, 5.82], "O10": [11.4, 1.51, 8.77], "O11": [4.18, 3.23, 3.4], "O12": [0.66, 2.2, 5.0], "O13": [10.05, 10.08, 6.47], "O14": [0.04, 6.63, 8.41], "O15": [2.13, 10.5, 0.28], "O16": [8.41, 5.44, 6.81], "O17": [2.08, 1.24, 6.97], "O18": [3.14, 10.77, 6.29], "O19": [2.69, 3.73, 0.5], "O20": [10.22, 3.77, 8.01], "O21": [8.09, 3.7, -0.16], "O22": [11.34, 9.87, 0.41], "O23": [8.19, 1.07, -0.55], "O24": [7.39, 6.51, 1.95], "O25": [7.14, 1.1, 5.07], "O26": [2.71, 5.65, 10.67], "O27": [1.07, 5.8, 0.58], "O28": [11.13, 7.71, 5.82], "O29": [10.66, 0.18, 4.89], "O30": [2.34, 1.82, 2.39], "O31": [4.39, 5.68, 4.0], "O32": [10.57, 6.44, 10.13], "O33": [2.72, 7.92, 7.86], "O34": [10.15, 0.17, 10.63], "O35": [3.76, 1.35, 0.21], "O36": [8.92, 3.07, 5.81], "O37": [5.31, 3.92, 5.64], "O38": [3.78, 5.61, 7.1], "O39": [8.96, 4.37, 2.26], "O40": [5.44, 11.28, 0.52], "O41": [9.53, -0.34, 1.28], "O42": [0.64, 4.11, 9.96], "O43": [2.88, 8.02, 0.55], "O44": [10.07, 8.13, 8.19], "O45": [5.7, 10.63, 5.77], "O46": [10.46, 4.79, 0.2], "O47": [4.04, 7.93, 10.1], "O48": [5.84, 2.22, 9.77], "O49": [2.49, 10.02, 9.41], "O50": [0.55, 3.34, 7.46], "O51": [8.44, 6.0, 4.28], "O52": [2.68, 3.6, 5.96], "O53": [6.37, 9.0, 1.28], "O54": [4.45, 3.1, 7.88], "O55": [3.46, 1.0, 4.77], "O56": [0.42, 8.62, 10.13], "O57": [10.0, 2.28, 0.91], "O58": [5.52, 7.82, 3.32], "O59": [1.1, 1.72, 0.12], "O60": [11.25, 7.17, 1.14], "O61": [8.12, 10.59, 4.76], "O62": [6.15, 10.86, 3.13], "O63": [8.51, 7.96, 6.07], "O64": [1.36, 9.08, 2.39], "O65": [5.13, 0.51, 7.88], "O66": [4.7, 9.65, 8.07], "O67": [0.16, 11.23, 9.79], "O68": [-0.16, 0.5, 3.05], "O69": [0.94, 11.39, 4.85], "O70": [10.65, 9.41, 2.6], "O71": [1.41, 6.48, 6.14], "Si72": [6.69, 2.12, 11.11], "Si73": [2.58, 0.16, 5.86], "Si74": [11.22, 7.31, 8.96], "Si75": [-0.22, 8.99, 2.05], "Si76": [2.59, 9.38, 1.37], "Si77": [11.45, 6.03, 0.0], "Si78": [4.05, 4.07, 6.67], "Si79": [5.48, 10.26, 1.8], "Si80": [9.93, 8.48, 6.62], "Si81": [5.12, 0.99, 1.01], "Si82": [1.14, 10.05, 10.3], "Si83": [6.65, 11.24, 4.6], "Si84": [9.39, 3.79, 0.82], "Si85": [8.01, 1.81, 6.27], "Si86": [10.57, 10.74, 1.59], "Si87": [7.88, 6.53, 5.71], "Si88": [9.61, 0.86, 0.18], "Si89": [4.62, 10.83, 6.95], "Si90": [1.51, 4.69, 11.2], "Si91": [9.32, 11.23, 5.64], "Si92": [5.01, 7.03, 4.63], "Si93": [6.11, 7.49, 1.82], "Si94": [2.91, 6.91, 6.63], "Si95": [7.85, 5.31, 2.94], "Si96": [2.47, 2.16, 0.8], "Si97": [-0.25, 3.35, 8.85], "Si98": [0.13, 0.71, 4.62], "Si99": [1.46, 2.62, 6.36], "Si100": [9.59, 4.33, 6.61], "Si101": [5.17, 4.27, 4.07], "Si102": [5.61, 2.02, 8.21], "Si103": [-0.3, 0.79, 10.53], "Si104": [3.52, 8.88, 8.88], "Si105": [3.64, 1.73, 3.36], "Si106": [3.45, 6.96, 11.27], "Si107": [-0.07, 6.61, 6.78], "Si108": [6.59, 4.36, 3.34]}}, "gap_in_hse06_ev": 7.48, "gap_in_r2scan_ev": 6.37, "levels": [{"charges": "+2/+1", "above_valence_edge_in_hse06_ev": 1.82, "below_conduction_edge_in_hse06_ev": 5.66, "above_valence_edge_in_r2scan_ev": 0.89}, {"charges": "+1/0", "above_valence_edge_in_hse06_ev": 3.59, "below_conduction_edge_in_hse06_ev": 3.89, "above_valence_edge_in_r2scan_ev": 2.76}, {"charges": "0/−1", "above_valence_edge_in_hse06_ev": 5.4, "below_conduction_edge_in_hse06_ev": 2.08, "above_valence_edge_in_r2scan_ev": 4.41}, {"charges": "−1/−2", "above_valence_edge_in_hse06_ev": 6.48, "below_conduction_edge_in_hse06_ev": 1.0, "above_valence_edge_in_r2scan_ev": 5.61}], "vertical_levels": [{"from_charge": "+2", "to_charge": "+1", "above_valence_edge_in_hse06_ev": 3.05, "below_conduction_edge_in_hse06_ev": 4.43}, {"from_charge": "+1", "to_charge": "+2", "above_valence_edge_in_hse06_ev": 0.41, "below_conduction_edge_in_hse06_ev": 7.07}, {"from_charge": "+1", "to_charge": "0", "above_valence_edge_in_hse06_ev": 5.09, "below_conduction_edge_in_hse06_ev": 2.39}, {"from_charge": "0", "to_charge": "+1", "above_valence_edge_in_hse06_ev": 2.09, "below_conduction_edge_in_hse06_ev": 5.39}, {"from_charge": "0", "to_charge": "−1", "above_valence_edge_in_hse06_ev": 6.87, "below_conduction_edge_in_hse06_ev": 0.62}, {"from_charge": "−1", "to_charge": "0", "above_valence_edge_in_hse06_ev": 4.32, "below_conduction_edge_in_hse06_ev": 3.16}, {"from_charge": "−1", "to_charge": "−2", "above_valence_edge_in_hse06_ev": 8.36, "below_conduction_edge_in_hse06_ev": -0.87, "notes_on_hse06": ["Here it lies within the conduction band."]}, {"from_charge": "−2", "to_charge": "−1", "above_valence_edge_in_hse06_ev": 5.2, "below_conduction_edge_in_hse06_ev": 2.28}], "u_by_charge_in_hse06_ev": {"+1": 1.77, "0": 1.81, "−1": 1.08}, "states_in_hse06": [{"charge": "+2", "unpaired_electrons": 0, "carriers": "on or beside the defect", "lowest_of_the_charges_tried_at_fermi_levels": "below 1.82 eV", "formation_energy_in_r2scan_ev": 4.53, "correction_included_in_hse06_ev": 1.89, "bonds_of_the_added_Si": "O at 1.73, Si at 2.35, Si at 2.42 Å", "new_bonds_between_anions": ["O6–Si108 at 1.73 Å"], "other_minima": [{"uncorrected_energy_over_this_in_hse06_ev": 1.04, "unpaired_electrons": 2}], "unpaired_electrons_tried_in_either_method": [0, 2], "starts": {"HSE06": 2, "r²SCAN": 13}, "largest_force_ev_per_angstrom": 0.035, "relaxed_positions_of_atoms_that_moved_over_0.15_angstrom": {"O1": [7.08, 2.25, 7.67], "O2": [3.72, 7.36, 5.18], "O4": [5.36, 6.86, 0.62], "O5": [3.88, 10.05, 2.03], "O6": [6.32, 2.56, 1.13], "O7": [4.75, 1.38, 2.78], "O10": [11.22, 1.56, 8.84], "O11": [3.43, 3.32, 3.74], "O13": [10.03, 10.0, 6.3], "O19": [2.56, 3.83, 0.63], "O20": [10.22, 3.9, 8.11], "O21": [8.28, 3.79, -0.07], "O23": [8.19, 1.13, -0.21], "O24": [7.6, 6.8, 1.86], "O25": [7.12, 1.2, 5.19], "O26": [2.9, 5.57, 10.71], "O27": [1.18, 6.06, 0.33], "O28": [11.24, 7.67, 5.7], "O30": [2.22, 1.66, 2.27], "O31": [4.87, 5.53, 3.65], "O32": [10.44, 6.45, 10.0], "O33": [2.82, 7.98, 7.61], "O35": [3.91, 1.65, 0.27], "O36": [8.94, 3.03, 5.96], "O37": [5.18, 3.84, 5.65], "O39": [9.39, 4.7, 2.11], "O40": [5.55, 11.64, 0.74], "O41": [9.59, -0.33, 1.44], "O43": [3.08, 8.06, 0.52], "O44": [9.98, 8.04, 7.98], "O45": [5.71, 10.76, 5.92], "O46": [10.79, 4.65, -0.03], "O47": [4.03, 7.88, 9.95], "O48": [5.85, 2.22, 10.02], "O49": [2.37, 9.92, 9.28], "O50": [0.39, 3.24, 7.46], "O51": [8.12, 5.65, 4.19], "O52": [2.65, 3.56, 6.27], "O53": [6.37, 9.23, 1.29], "O54": [4.6, 3.21, 8.08], "O55": [3.24, 0.81, 4.74], "O56": [0.26, 8.62, 10.08], "O57": [10.11, 2.3, 1.05], "O59": [1.22, 1.7, -0.06], "O62": [5.96, 11.02, 3.27], "O63": [8.62, 7.83, 5.7], "O64": [1.4, 9.0, 2.26], "O65": [5.08, 0.58, 8.06], "O68": [-0.08, 0.38, 3.17], "O69": [0.78, 11.27, 5.12], "Si72": [6.85, 2.24, 11.23], "Si73": [2.47, 0.06, 5.99], "Si74": [11.13, 7.3, 8.83], "Si77": [11.51, 6.09, -0.18], "Si78": [4.06, 4.06, 6.84], "Si79": [5.45, 10.43, 1.87], "Si80": [9.97, 8.4, 6.4], "Si81": [5.1, 1.24, 1.24], "Si82": [1.04, 10.02, 10.19], "Si83": [6.59, 11.34, 4.7], "Si84": [9.7, 3.84, 0.77], "Si85": [8.02, 1.78, 6.44], "Si88": [9.69, 0.87, 0.37], "Si89": [4.62, 10.91, 7.09], "Si92": [5.1, 6.95, 4.46], "Si93": [6.22, 7.68, 1.73], "Si95": [8.08, 5.47, 2.61], "Si98": [0.09, 0.65, 4.75], "Si99": [1.43, 2.55, 6.49], "Si101": [4.82, 4.0, 4.1], "Si102": [5.66, 2.04, 8.41], "Si105": [3.29, 1.73, 3.46], "Si108": [6.43, 3.7, 2.42]}}, {"charge": "+1", "unpaired_electrons": 1, "carriers": "on or beside the defect", "lowest_of_the_charges_tried_at_fermi_levels": "above 1.82 eV and below 3.59 eV", "formation_energy_in_r2scan_ev": 5.42, "correction_included_in_hse06_ev": 0.51, "bonds_of_the_added_Si": "O at 1.89, Si at 2.34, Si at 2.36 Å", "new_bonds_between_anions": ["O6–Si108 at 1.89 Å"], "atoms_with_most_spin": [{"atom": "Si108", "spin": 0.71}], "unpaired_electrons_tried_in_either_method": [1, 3], "starts": {"HSE06": 1, "r²SCAN": 14}, "largest_force_ev_per_angstrom": 0.025, "relaxed_positions_of_atoms_that_moved_over_0.15_angstrom": {"O1": [7.09, 2.24, 7.69], "O2": [3.75, 7.47, 5.3], "O4": [5.29, 6.87, 0.69], "O5": [3.87, 10.01, 2.06], "O6": [6.3, 2.49, 1.1], "O7": [4.76, 1.32, 2.77], "O10": [11.23, 1.56, 8.85], "O11": [3.5, 3.31, 3.73], "O13": [10.05, 9.99, 6.31], "O19": [2.58, 3.81, 0.62], "O20": [10.22, 3.89, 8.11], "O21": [8.24, 3.79, -0.06], "O23": [8.19, 1.14, -0.24], "O24": [7.53, 6.72, 1.91], "O25": [7.11, 1.16, 5.24], "O26": [2.87, 5.59, 10.71], "O27": [1.16, 6.02, 0.36], "O28": [11.24, 7.66, 5.71], "O30": [2.24, 1.67, 2.3], "O31": [4.71, 5.58, 3.76], "O32": [10.45, 6.46, 10.02], "O33": [2.79, 7.95, 7.71], "O34": [10.16, 0.21, 10.78], "O35": [3.9, 1.6, 0.28], "O36": [8.94, 3.02, 5.98], "O39": [9.42, 4.79, 2.08], "O40": [5.52, 11.58, 0.74], "O41": [9.59, -0.31, 1.45], "O44": [9.99, 8.05, 7.99], "O45": [5.71, 10.71, 5.93], "O46": [10.76, 4.64, -0.07], "O48": [5.84, 2.21, 10.02], "O50": [0.4, 3.24, 7.47], "O51": [8.16, 5.64, 4.22], "O52": [2.66, 3.56, 6.26], "O53": [6.36, 9.18, 1.33], "O54": [4.6, 3.2, 8.06], "O55": [3.25, 0.81, 4.75], "O56": [0.27, 8.63, 10.08], "O57": [10.09, 2.33, 1.05], "O59": [1.21, 1.71, -0.03], "O62": [5.96, 10.99, 3.29], "O63": [8.61, 7.83, 5.73], "O65": [5.09, 0.57, 8.06], "O68": [-0.08, 0.38, 3.16], "O69": [0.79, 11.27, 5.11], "Si72": [6.8, 2.25, 11.27], "Si73": [2.48, 0.07, 5.99], "Si77": [11.49, 6.07, -0.18], "Si79": [5.44, 10.4, 1.89], "Si80": [9.96, 8.39, 6.41], "Si81": [5.13, 1.22, 1.22], "Si83": [6.58, 11.31, 4.72], "Si84": [9.66, 3.87, 0.78], "Si85": [8.03, 1.77, 6.46], "Si88": [9.68, 0.9, 0.37], "Si89": [4.61, 10.89, 7.09], "Si93": [6.18, 7.63, 1.8], "Si95": [8.02, 5.36, 2.64], "Si101": [4.9, 4.02, 4.06], "Si102": [5.66, 2.03, 8.41], "Si105": [3.34, 1.74, 3.46], "Si108": [6.71, 3.39, 2.71]}}, {"charge": "0", "unpaired_electrons": 0, "carriers": "on or beside the defect", "lowest_of_the_charges_tried_at_fermi_levels": "above 3.59 eV and below 5.40 eV", "formation_energy_in_r2scan_ev": 8.18, "bonds_of_the_added_Si": "Si at 2.36, Si at 2.38 Å", "other_minima": [{"uncorrected_energy_over_this_in_hse06_ev": 0.36, "unpaired_electrons": 2}], "unpaired_electrons_tried_in_either_method": [0, 2], "starts": {"HSE06": 2, "r²SCAN": 19}, "largest_force_ev_per_angstrom": 0.015, "relaxed_positions_of_atoms_that_moved_over_0.15_angstrom": {"O1": [7.09, 2.27, 7.65], "O2": [3.77, 7.47, 5.34], "O6": [6.2, 2.38, 0.93], "O7": [4.74, 1.19, 2.7], "O11": [3.7, 3.3, 3.71], "O13": [10.09, 10.03, 6.32], "O23": [8.18, 1.12, -0.31], "O24": [7.47, 6.67, 1.95], "O25": [7.08, 1.1, 5.28], "O27": [1.13, 5.96, 0.4], "O31": [4.71, 5.58, 3.78], "O32": [10.47, 6.49, 10.03], "O39": [9.39, 4.83, 2.03], "O40": [5.46, 11.48, 0.67], "O44": [10.04, 8.12, 8.04], "O46": [10.68, 4.65, -0.12], "O48": [5.85, 2.18, 9.94], "O50": [0.43, 3.24, 7.46], "O51": [8.34, 5.77, 4.24], "O52": [2.67, 3.57, 6.19], "O54": [4.55, 3.15, 8.01], "O55": [3.29, 0.84, 4.75], "O62": [6.0, 10.95, 3.25], "O63": [8.59, 7.9, 5.84], "O68": [-0.07, 0.38, 3.12], "O69": [0.82, 11.29, 5.06], "Si72": [6.73, 2.2, 11.25], "Si77": [11.47, 6.04, -0.17], "Si80": [9.97, 8.44, 6.45], "Si81": [5.11, 1.17, 1.14], "Si84": [9.59, 3.87, 0.75], "Si85": [8.03, 1.77, 6.44], "Si88": [9.65, 0.91, 0.33], "Si95": [7.98, 5.3, 2.71], "Si101": [5.1, 4.03, 4.05], "Si102": [5.66, 2.02, 8.35], "Si105": [3.42, 1.75, 3.44], "Si108": [7.03, 3.15, 3.04]}}, {"charge": "−1", "unpaired_electrons": 1, "carriers": "on or beside the defect", "lowest_of_the_charges_tried_at_fermi_levels": "above 5.40 eV and below 6.48 eV", "formation_energy_in_r2scan_ev": 12.59, "correction_included_in_hse06_ev": 0.32, "bonds_of_the_added_Si": "Si at 2.27, Si at 2.28 Å", "atoms_with_most_spin": [{"atom": "Si108", "spin": 0.65}], "other_minima": [{"uncorrected_energy_over_this_in_hse06_ev": 0.23, "unpaired_electrons": 1}], "unpaired_electrons_tried_in_either_method": [1], "starts": {"HSE06": 2, "r²SCAN": 15}, "largest_force_ev_per_angstrom": 0.035, "relaxed_positions_of_atoms_that_moved_over_0.15_angstrom": {"O1": [7.02, 2.43, 7.24], "O6": [5.89, 2.23, 0.39], "O7": [4.73, 1.22, 2.54], "O10": [11.13, 1.53, 8.96], "O11": [3.75, 3.18, 3.94], "O12": [0.81, 2.07, 5.05], "O16": [8.48, 5.43, 6.67], "O17": [2.27, 1.19, 7.0], "O21": [8.14, 3.66, -0.02], "O22": [11.27, 9.74, 0.47], "O23": [8.13, 1.02, -0.13], "O24": [7.51, 6.69, 1.88], "O27": [1.1, 5.83, 0.42], "O33": [2.76, 8.11, 7.78], "O34": [10.05, 0.1, 10.84], "O35": [3.53, 1.25, 0.21], "O36": [9.08, 3.03, 5.77], "O37": [5.18, 4.04, 5.83], "O38": [3.74, 5.71, 7.32], "O39": [9.39, 4.82, 2.08], "O40": [5.31, 11.35, 0.59], "O41": [9.6, -0.35, 1.57], "O42": [0.72, 4.04, 9.85], "O46": [10.59, 4.6, -0.1], "O48": [6.35, 2.16, 9.63], "O50": [0.35, 2.97, 7.48], "O51": [8.6, 6.19, 4.17], "O52": [2.57, 3.69, 6.37], "O54": [4.55, 3.2, 8.11], "O55": [3.34, 0.66, 4.61], "O57": [10.06, 2.3, 1.08], "O59": [0.93, 1.82, 0.21], "O60": [11.21, 7.02, 1.08], "O62": [6.0, 10.88, 3.19], "O64": [1.32, 8.9, 2.37], "O66": [4.75, 9.79, 8.22], "O67": [0.09, 11.29, 9.91], "O68": [0.03, 0.27, 3.15], "O69": [0.86, 11.24, 5.14], "O70": [10.67, 9.24, 2.67], "Si75": [-0.27, 8.82, 2.06], "Si78": [4.02, 4.16, 6.92], "Si81": [4.96, 1.06, 0.96], "Si86": [10.62, 10.61, 1.72], "Si88": [9.61, 0.86, 0.47], "Si95": [8.03, 5.41, 2.83], "Si98": [0.18, 0.6, 4.72], "Si99": [1.49, 2.52, 6.48], "Si101": [5.09, 4.1, 4.19], "Si102": [5.75, 2.11, 8.17], "Si103": [-0.45, 0.8, 10.67], "Si105": [3.49, 1.72, 3.41], "Si108": [6.94, 3.42, 3.07]}}, {"charge": "−2", "unpaired_electrons": 0, "lowest_of_the_charges_tried_at_fermi_levels": "above 6.48 eV", "formation_energy_in_r2scan_ev": 18.2, "correction_included_in_hse06_ev": 1.34, "bonds_of_the_added_Si": "Si at 2.25, Si at 2.33, Si at 2.42 Å", "unpaired_electrons_tried_in_either_method": [0], "starts": {"HSE06": 1, "r²SCAN": 9}, "largest_force_ev_per_angstrom": 0.027, "relaxed_positions_of_atoms_that_moved_over_0.15_angstrom": {"O1": [6.97, 2.61, 7.01], "O2": [3.87, 7.26, 5.43], "O3": [6.42, 6.73, 5.49], "O5": [3.81, 9.74, 2.12], "O6": [5.92, 2.1, 0.26], "O7": [4.79, 1.19, 2.48], "O8": [8.87, 0.94, 6.29], "O9": [10.97, 5.26, 5.86], "O10": [11.12, 1.61, 8.99], "O11": [3.93, 3.05, 4.14], "O12": [0.81, 2.03, 4.98], "O13": [9.9, 10.34, 6.37], "O14": [0.05, 6.92, 8.42], "O16": [8.57, 5.66, 6.8], "O17": [2.3, 1.21, 6.92], "O20": [10.34, 4.01, 8.07], "O21": [8.07, 3.65, -0.01], "O22": [11.23, 9.71, 0.4], "O23": [8.2, 1.01, -0.25], "O24": [7.3, 6.4, 2.06], "O25": [6.67, 0.95, 5.12], "O27": [1.01, 5.81, 0.24], "O28": [11.14, 7.96, 5.83], "O29": [10.61, 0.09, 4.55], "O30": [2.35, 2.01, 2.41], "O31": [4.83, 5.42, 3.7], "O32": [10.42, 6.59, 10.03], "O33": [2.87, 8.16, 7.74], "O34": [10.13, 0.11, 10.85], "O35": [3.55, 1.26, 0.2], "O36": [9.19, 3.28, 5.81], "O37": [5.09, 4.35, 5.92], "O38": [3.55, 5.66, 7.54], "O39": [9.37, 4.79, 2.09], "O40": [5.29, 11.25, 0.57], "O41": [9.66, -0.29, 1.55], "O42": [0.85, 4.0, 9.72], "O44": [10.03, 8.41, 8.15], "O45": [5.76, 10.37, 5.87], "O46": [10.47, 4.66, -0.18], "O48": [6.46, 2.22, 9.49], "O50": [0.28, 2.9, 7.4], "O51": [8.7, 6.23, 4.21], "O52": [2.5, 3.71, 6.35], "O54": [4.51, 3.11, 8.05], "O55": [3.32, 0.54, 4.51], "O56": [0.28, 8.8, 10.18], "O58": [5.38, 7.78, 3.28], "O59": [0.97, 1.9, 0.24], "O60": [11.18, 7.0, 1.03], "O61": [8.02, 10.63, 4.56], "O62": [5.88, 10.74, 3.19], "O63": [8.51, 8.14, 6.02], "O64": [1.28, 8.87, 2.32], "O65": [5.33, 0.61, 7.77], "O66": [4.78, 9.86, 8.3], "O67": [0.18, 11.42, 9.89], "O68": [0.19, 0.21, 3.03], "O69": [0.86, 11.21, 5.14], "O70": [10.65, 9.24, 2.61], "O71": [1.43, 6.71, 6.18], "Si73": [2.62, 0.01, 5.87], "Si74": [11.12, 7.53, 8.93], "Si75": [-0.31, 8.8, 2.0], "Si77": [11.37, 5.98, -0.24], "Si78": [3.92, 4.18, 6.98], "Si79": [5.35, 10.17, 1.81], "Si80": [9.89, 8.74, 6.56], "Si81": [4.99, 0.99, 0.91], "Si83": [6.49, 11.16, 4.62], "Si85": [7.85, 2.19, 5.64], "Si86": [10.66, 10.62, 1.67], "Si87": [8.03, 6.65, 5.62], "Si88": [9.65, 0.89, 0.42], "Si90": [1.56, 4.67, 11.01], "Si91": [9.18, 11.4, 5.37], "Si92": [5.12, 6.78, 4.53], "Si95": [8.07, 5.25, 3.03], "Si98": [0.23, 0.54, 4.62], "Si100": [9.72, 4.51, 6.62], "Si101": [5.28, 3.96, 4.32], "Si102": [5.83, 2.14, 8.01], "Si103": [-0.4, 0.89, 10.68], "Si107": [-0.05, 6.86, 6.8], "Si108": [7.21, 3.14, 3.51]}}], "notes_on_the_results": {"warnings": ["HSE06 often shares a hole between two O in silica, as at five of our six sites of Al there, where spin resonance finds it on one."]}}